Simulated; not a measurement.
{"formula": "Y7AuSe5", "space_group": "Cmcm", "property": "Mössbauer parameters", "of": {"nucleus": "197Au"}, "method": {"name": "r²SCAN+rVV10", "program": "dft", "known_error": "Those of linear gold(I) were 11 to 38% too small, and those of square-planar gold(III) up to 1.9 mm/s off, most of all where the measured one is near zero."}, "notes": ["Spin–orbit coupling is left out, which can move the gradients at and beside Au. In our tests it moved some heavy elements' by next to nothing, and Bi's in Bi₂Se₃ by over half.", "The line was fitted to shifts from −1.47 to +2.45 mm/s, so one outside that range may be further off."], "values": {"sites": {"Au": {"isomer_shift_mm_per_s": null, "quadrupole_splitting_mm_per_s": -1.99, "Vzz_1e21_V_per_m2": -17.4, "asymmetry": 0.69, "Vzz_axis": "along c"}}}, "structure": {"cell": {"a": 3.995, "b": 13.283, "c": 24.248}, "sites": [["Y", "4c", 0, 0.4661, 0.25], ["Y", "8f", 0, 0.0895, 0.6135], ["Y", "8f", 0, 0.1938, 0.1796], ["Y", "8f", 0, 0.3621, 0.5371], ["Au", "4c", 0, 0.8012, 0.25], ["Se", "4a", 0, 0, 0], ["Se", "8f", 0, 0.2773, 0.0714], ["Se", "8f", 0, 0.4477, 0.6426]], "relaxed_in": "r²SCAN+rVV10", "starting_structure": "a calculated one from the Alexandria database"}, "ground_state": {"method": "r²SCAN+rVV10", "program": "dft", "energy_above_hull_meV_per_atom": 14, "magnetic_order": "none"}, "notes_on_the_results": {"notes": ["The parameters are for atoms at rest. Velocities are for the γ ray of 77.3 keV. The splitting has the sign of eQVzz, for the ground level's tabulated quadrupole moment Q of +547 mb (Stone, IAEA, INDC(NDS)-0833, 2021).", "At Au the isomer shift comes out as +6.36 mm/s.", "At Au, a coarser mesh of k-points changes the quadrupole splitting by 0.26 mm/s.", "By Löwdin's projections in the DFT code, Au's d orbitals hold 9.53 electrons, and dxy + dx²−y² − (dxz + dyz)/2 − dz² is −0.01, with z along the axis of Vzz. These counts move charge from anions to cations, so they compare only between sites with like neighbours, and to about 0.03 electron. A positive imbalance makes Vzz more positive, but uneven p orbitals, which aren't counted, often outweigh it.", "The isomer shift is against a source in Pt, from the density at the nucleus by a straight line that is fitted to the measured shifts of 12 sites. It misses those by nearly a fifth of their range, so the shift isn't given as a value."]}, "run_times": {"this_property": ["r²SCAN+rVV10 single point with electric field gradients (26 atoms, 216 k-points): 3.6 min on 4 vCPUs (Intel Xeon).", "r²SCAN+rVV10 single point with electric field gradients on a coarser k-mesh as a check (26 atoms, 96 k-points): 64 s on 4 vCPUs (Intel Xeon).", "r²SCAN+rVV10 single point (26 atoms, 150 k-points): 1.8 min on 16 vCPUs (Intel Xeon).", "Together these used 47 vCPU-minutes."]}}